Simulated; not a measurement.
{"formula": "BaIn2As2", "space_group": "P6_3/mmc", "property": "electric field gradients and quadrupole couplings", "method": {"name": "r²SCAN+rVV10", "program": "dft", "known_error": "In our tests on 74 crystals, 83 quadrupole couplings of various elements lay typically 10% from the measured ones, and within 25% four times in five, though small ones can be far off."}, "notes": ["The gradients are for atoms at rest. Vzz is the tensor's principal value of largest size. A coupling is the size of eQVzz/h, for the isotope's tabulated quadrupole moment Q (Stone, IAEA, INDC(NDS)-0833, 2021).", "Spin–orbit coupling is left out, which can move the gradients at and beside In. In our tests it moved some heavy elements' by next to nothing, and Bi's in Bi₂Se₃ by over half."], "caution": "Some of these results are doubtful; see the notes after them.", "values": {"sites": {"Ba": {"Vzz_1e21_V_per_m2": -1.74, "asymmetry": 0.0, "isotope": "137Ba", "quadrupole_coupling_size_MHz": 9.93, "highest_NQR_line_MHz": 4.97}, "In": {"Vzz_1e21_V_per_m2": -10.1, "asymmetry": 0.0, "isotope": "115In", "quadrupole_coupling_size_MHz": 189, "highest_NQR_line_MHz": 31.5}, "As": {"Vzz_1e21_V_per_m2": -8.36, "asymmetry": 0.0, "Vzz_axis": "along c", "isotope": "75As", "quadrupole_coupling_size_MHz": 62.9, "highest_NQR_line_MHz": 31.5}}}, "structure": {"cell": {"a": 4.306, "c": 18.577}, "sites": [["Ba", "2a", 0, 0, 0], ["In", "4f", "1/3", "2/3", 0.1751], ["As", "4f", "1/3", "2/3", 0.6146]], "relaxed_in": "r²SCAN+rVV10", "starting_structure": "a calculated one, made by putting other elements into a structure from the Materials Project or the Crystallography Open Database and relaxing it with the learned potential PET-OMat"}, "ground_state": {"method": "r²SCAN+rVV10", "program": "dft", "energy_above_hull_meV_per_atom": 7, "magnetic_order": "none"}, "notes_on_the_results": {"notes": ["By Löwdin's projections, As's p orbital along the axis of Vzz holds 1.36 electrons, and the two across it 1.23 each on average. These counts move charge from anions to cations, so they compare only between sites with like neighbours, and to about 0.03 electron. In our tests an imbalance of under 0.2 electron followed the gradient poorly.", "At Ba and In, a coarser mesh of k-points may change the gradient by up to a quarter, or by 0.04 × 10²¹ V/m² where it is small.", "The remaining notes are on the crystal's structure and ground state.", "The crystal lies 7 meV per atom above another structure of this formula, one built by analogy with a form of BaIn₂P₂, in space group P2_1/m.", "The ground state's bands, in r²SCAN+rVV10, touch or overlap only slightly, and that functional can close a real gap."]}, "run_times": {"this_property": ["r²SCAN+rVV10 single point with electric field gradients, 2 runs (10 atoms): 7 s (900 k-points) and 13 s (1,805 k-points) on 16 vCPUs (AMD EPYC).", "r²SCAN+rVV10 single point (10 atoms, 432 k-points): 20 s on 4 vCPUs (AMD EPYC).", "Together these used 6.7 vCPU-minutes."]}}